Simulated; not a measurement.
{"series": "Core levels of the products of the adsorption of the halogens on bare NiSi(010), in the setting Pnma, whose b is the shortest axis", "what_changes": "the halogen", "about": "These values are gathered from the members' own records, and the series may have further members that aren't given here. A pair of members is compared in the methods that have both. The methods disagree on it if two put it in opposite orders, each by more than any stated margin, and it's otherwise too close to tell if one is within that margin. Signs are counted likewise. A percentage is null where the mean size is within the margin. Agreement between methods doesn't show that they're right.", "quantities": [{"quantity": "shift of the named atom's line from the free molecule's, in eV", "methods_and_checks": ["Plane-wave PAW DFT in VASP 6.6.1, as the difference of total energies with and without a core hole, corrected on a surface for the hole's periodic images. Each functional takes the same structure, which r²SCAN+rVV10 in our DFT code relaxed, mostly from a learned potential's proposal. Each element's binding energies are tied to one measured line, so the functionals' agreement on their size shows little, and it's their changes between members that test them. The runs have a frozen core, and on our test molecules r²SCAN's 2p shifts of Al, Si, P and S were on average 6 to 7% larger than all-electron PySCF's, by up to 0.6 eV, and some metals' were off by as large a share or more. A small shift whose initial- and final-state parts nearly cancel can be off by a larger one. A member with unlike atoms of an element gives the sort that its note names. Unless the quantity names an element, that atom can be of another element from one member to the next, as the one that binds comes first. Outside metals each face has its own zero, its vacuum level, so a change of binding energy between faces includes that of their potentials, and spectra wouldn't show it as it stands. Members can differ in their site and coverage, and their own records have the known errors."], "members": [{"member": "F2", "note": "1s of F, bonded to Si of the surface; counted from free F2's F bonded to F; its sort is unchecked against measurements", "r²SCAN": -7.04, "RPBE": -7.19, "PBEsol": -7.1}, {"member": "Cl2", "note": "2p3/2 of Cl, bonded to Si of the surface; counted from free Cl2's Cl bonded to Cl; its sort is unchecked against measurements", "r²SCAN": -4.59, "RPBE": -4.67, "PBEsol": -4.55}, {"member": "Br2", "note": "3d5/2 of Br, bonded to Si of the surface; counted from free Br2's Br bonded to Br; its sort is unchecked against measurements", "r²SCAN": -3.96, "RPBE": -4.01, "PBEsol": -3.91}], "agreement": {"margin": 0.1, "all methods": {"on_each_member's_sign": {"agree": 3, "disagree": 0}, "on_each_pair's_order": {"agree": 3, "disagree": 0}}, "RPBE against r²SCAN": {"on_each_member's_sign": {"agree": 3, "disagree": 0}, "on_each_pair's_order": {"agree": 3, "disagree": 0}, "mean_difference": -0.0933, "mean_absolute_difference_as_percent_of_the_mean_size": 1.8, "mean_absolute_difference_in_changes_between_members_as_percent_of_their_mean_size": 3.2}, "PBEsol against r²SCAN": {"on_each_member's_sign": {"agree": 3, "disagree": 0}, "on_each_pair's_order": {"agree": 3, "disagree": 0}, "mean_difference": 0.01, "mean_absolute_difference_as_percent_of_the_mean_size": 1.0, "mean_absolute_difference_in_changes_between_members_as_percent_of_their_mean_size": 3.6}}}, {"quantity": "shift from the substrate's own line, of a surface atom that the species has changed, in eV", "methods_and_checks": ["Plane-wave PAW DFT in VASP 6.6.1, as the difference of total energies with and without a core hole, corrected on a surface for the hole's periodic images. Each functional takes the same structure, which r²SCAN+rVV10 in our DFT code relaxed, mostly from a learned potential's proposal. Each element's binding energies are tied to one measured line, so the functionals' agreement on their size shows little, and it's their changes between members that test them. The runs have a frozen core, and on our test molecules r²SCAN's 2p shifts of Al, Si, P and S were on average 6 to 7% larger than all-electron PySCF's, by up to 0.6 eV, and some metals' were off by as large a share or more. A small shift whose initial- and final-state parts nearly cancel can be off by a larger one. A member with unlike atoms of an element gives the sort that its note names. Unless the quantity names an element, that atom can be of another element from one member to the next, as the one that binds comes first. Outside metals each face has its own zero, its vacuum level, so a change of binding energy between faces includes that of their potentials, and spectra wouldn't show it as it stands. Members can differ in their site and coverage, and their own records have the known errors."], "members": [{"member": "F2", "note": "2p3/2 of surface Si bonded to 4 Ni and Si, and to F of the species; its sort is unchecked against measurements", "r²SCAN": 0.45, "RPBE": 0.39, "PBEsol": 0.39}, {"member": "Cl2", "note": "2p3/2 of surface Si bonded to 4 Ni and Si, and to Cl of the species; its sort is unchecked against measurements", "r²SCAN": 0.27, "RPBE": 0.22, "PBEsol": 0.23}, {"member": "Br2", "note": "2p3/2 of surface Si bonded to 4 Ni and Si, and to Br of the species; its sort is unchecked against measurements", "r²SCAN": 0.2, "RPBE": 0.14, "PBEsol": 0.17}], "agreement": {"margin": 0.1, "all methods": {"on_each_member's_sign": {"agree": 3, "disagree": 0}, "on_each_pair's_order": {"agree": 2, "disagree": 0, "too_close_to_tell": 1}}, "RPBE against r²SCAN": {"on_each_member's_sign": {"agree": 3, "disagree": 0}, "on_each_pair's_order": {"agree": 2, "disagree": 0, "too_close_to_tell": 1}, "mean_difference": -0.0567, "mean_absolute_difference_as_percent_of_the_mean_size": 18.5, "mean_absolute_difference_in_changes_between_members_as_percent_of_their_mean_size": 4.0}, "PBEsol against r²SCAN": {"on_each_member's_sign": {"agree": 3, "disagree": 0}, "on_each_pair's_order": {"agree": 2, "disagree": 0, "too_close_to_tell": 1}, "mean_difference": -0.0433, "mean_absolute_difference_as_percent_of_the_mean_size": 14.1, "mean_absolute_difference_in_changes_between_members_as_percent_of_their_mean_size": 12.0}}}]}